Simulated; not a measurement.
{"step": "Ni(dmap)* + H* → Ni* + Hdmap*", "abbreviations": {"Hdmap": "1-dimethylamino-2-propanol, C5H13NO", "dmap": "1-dimethylamino-2-propoxide, C5H12NO"}, "face": "NiAl(100)", "about": "Part of a network of reactions for the thermal atomic layer deposition of NiAl on itself. The slab was cut from the crystal at rev-vdW-DF2's lattice (a = 2.881 Å), and is 8.6 Å thick, with its lowest 57% of atoms held and Al outermost. In rev-vdW-DF2 its surface energy is 26% above that of the lowest face that was tried, (110), at chemical potentials midway between those of the film's equilibria with its two neighbouring solids. In rev-vdW-DF2's tests of this slab with Cl, CO and an adatom, a finer k-mesh than the energies' moved an energy of adsorption by up to 0.02 eV (1.4%), a wider cell (where the site was the same) by 0.007 eV (0.4%), and more held layers by 0.03 eV (1.9%), where the percentages are of those energies' mean size.", "method": "Plane-wave PAW DFT in our DFT code. rev-vdW-DF2 made the structures and vibrations, from starts that learned potentials proposed, and r²SCAN+rVV10, optB88-vdW and RPBE are single points on those structures. optB88-vdW is close kin to rev-vdW-DF2, so their agreement shows little, and RPBE has no dispersion, so it binds large fragments too weakly. A star marks what is adsorbed. Each fragment is alone in its cell on a clean face, where a film that grows is crowded and rough. Energies are electronic, with no zero-point energy unless they say so. The slab is Al48Ni36, with its lowest 48 atoms held, in a cell of 1.00 nm² by 27.5 Å, with a dipole correction. Its k-mesh is 2×2 shifted for structures and 3×3 shifted for energies, which are extrapolated from a Gaussian smearing of 0.2 eV. Each energy had a search for lower electronic states. rev-vdW-DF2's also tested for a magnet, and the other methods have spin only where it found one. Reactants and products are each at their lowest found, and apart, from runs that aren't among those timed here.", "search": "The learned potential PET-MAD began 64 scans, and refined the lowest.", "known_errors": ["Against 9 binding energies of H, O and small molecules on Ru, Rh and Ir, derived from measurements, the mean absolute error was 0.33 eV (29% of the mean size) in rev-vdW-DF2, 0.49 (43%) in r²SCAN+rVV10, 0.33 (29%) in optB88-vdW and 0.29 (25%) in RPBE. In rev-vdW-DF2, all of them were too strong. RPBE's error is mostly that of NH₃ and two alkanes, which it binds too weakly or not at all. In rev-vdW-DF2, 7 differences between them of over 0.2 eV (0.61 on average) were 25% off, and 100% had the right sign. So rev-vdW-DF2 missed our pass mark (0.2 eV and 25%, with differences under 50% off and 85% right in sign). Trends between faces are barely tested. No measured case had a halogen, a precursor or a large ligand, or was on Mo or a compound.", "In all 26 whole reactions that were checked against tabulated enthalpies (of metal halides, carbonyls and RuO₄), all four methods put the way from the gaseous precursor to the film too far uphill, by a mean 1.6 to 1.9 eV a molecule (47% to 57% of the mean size). Their spread doesn't show this error, and how it's shared among the steps is unknown.", "A random 162 steps were searched again on PET-MAD alone, about three times as hard and from another seed. In rev-vdW-DF2 its top was over 0.1 eV lower (about 14% of a typical barrier) in 24, and that much higher in 11. Only 10 of the lower ones were converged saddles that lead to the products, and those were at most 0.5 eV lower.", "As a test of the program alone, VASP made r²SCAN+rVV10 single points on the same structures for 1099 steps of smaller fragments without spin. Its barriers differed from our DFT code's by a mean 0.004 eV (0.6% of their mean size), and by at most 0.03."], "outcome": "Its barrier is unknown, which doesn't show that the step is slow. The search with the potential found no path from these reactants to these products.", "reaction_energy_eV": {"rev-vdW-DF2": 1.76, "r²SCAN+rVV10": 1.96, "optB88-vdW": 1.86, "RPBE": 1.62, "range": "0.34 eV, 19% of their mean size (0.20 eV without RPBE)", "signs": "agree"}, "run_times": ["a search for a fragment's poses with the learned potential PET-MAD (104 atoms): 691 s on 16 vCPUs (AMD EPYC).", "a search for a step's saddles with the learned potential PET-MAD (105 atoms): 583 s on 16 vCPUs (AMD EPYC)."]}